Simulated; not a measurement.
{"formula": "Er2Rh3Si", "space_group": "R-3m", "property": "phonon spectrum", "method": {"name": "harmonic phonons by finite displacements in r²SCAN", "program": "Our DFT code for the forces and phonopy 4.13 for the interpolation, with our own scripts for the force constants and sums", "known_error": "In our tests on crystals that r²SCAN makes metals without moments, the entropy at 298 K was typically 2% from the measured one and at worst 13% too low (13 crystals), the highest optical frequency at Γ, without any longitudinal shift, typically 4% and at worst 14% (14), and the zone's boundary wasn't tested."}, "notes": ["The force constants are from frozen waves at 6 distinct wavevectors, on a superlattice that is at least 11 Å across.", "The electrons are smeared by 0.15 eV, which weakens any anomaly that comes from the Fermi surface.", "The sums over the modes are given whether or not the crystal survives to each temperature, and leave out anharmonicity, thermal expansion and the electrons' part.", "The sums also lack the part of the 4f electrons that are held in the core.", "The k-points can move a metal's low modes far: in our tests a denser mesh raised one by half in one metal, and made a large imaginary one real in another.", "An instability that the Fermi surface causes between the calculated wavevectors could be missed, as could a weak one to a uniform strain.", "The Debye temperature is that of a Debye spectrum with the same mean frequency, and can lie far from the usual one, which rests on the sound waves.", "The dispersion's lines are in the reciprocal axes of the conventional cell, and run from Γ up to the wave that doubles the primitive cell. A point with * is interpolated, which is least sure for the lowest branches, and can make a real mode imaginary.", "Wavevectors q are in the reciprocal axes of the conventional cell.", "Our tests of these vibrations against measurement had no crystal with a partly filled 4f shell in the core.", "The remaining notes are on the crystal's structure and ground state.", "Er is calculated as trivalent, with its 4f electrons held in the core, so their moment and levels are left out. Its PAW file is pslibrary's, regenerated with an added f projector that was set by agreement with VASP."], "values": {"has_imaginary_modes": false, "highest_frequency_cm-1": 379, "optical_frequencies_at_gamma_cm-1": [72, 90, 90, 110, 122, 122, 132, 132, 141, 182, 182, 202, 256, 256, 353], "frequencies_at_zone_boundary_cm-1": {"q = (1/2, 0, 1/2)": [54, 65, 71, 75, 92, 115, 125, 128, 128, 135, 138, 145, 168, 191, 210, 250, 271, 350], "q = (0, 1/2, 1)": [56, 74, 75, 94, 97, 112, 117, 121, 127, 132, 144, 163, 184, 185, 238, 257, 264, 361], "q = (0, 0, 3/2)": [60, 60, 72, 72, 75, 77, 112, 112, 133, 133, 148, 164, 199, 199, 254, 260, 260, 379]}, "dispersion_cm-1": {"(ζ, 0, 0)": {"ζ = 0": [0, 0, 0, 72, 90, 90, 110, 122, 122, 132, 132, 141, 182, 182, 202, 256, 256, 353], "ζ = 3/8*": [41, 55, 73, 82, 101, 114, 120, 122, 127, 128, 137, 150, 172, 192, 203, 254, 261, 352], "ζ = 3/4*": [51, 59, 80, 84, 98, 98, 114, 119, 122, 128, 135, 161, 189, 195, 233, 257, 264, 362], "ζ = 9/8*": [51, 51, 74, 83, 87, 88, 113, 117, 121, 130, 131, 163, 195, 195, 241, 259, 260, 366], "ζ = 3/2": [56, 74, 75, 94, 97, 112, 117, 121, 127, 132, 144, 163, 184, 185, 238, 257, 264, 361]}, "(ζ, ζ, 0)": {"ζ = 0": [0, 0, 0, 72, 90, 90, 110, 122, 122, 132, 132, 141, 182, 182, 202, 256, 256, 353], "ζ = 1/6*": [32, 49, 75, 84, 95, 110, 116, 120, 122, 129, 132, 147, 174, 186, 203, 255, 258, 352], "ζ = 1/4*": [46, 61, 84, 95, 97, 110, 111, 124, 127, 132, 142, 152, 167, 200, 201, 257, 260, 352], "ζ = 1/3*": [55, 65, 91, 92, 102, 111, 112, 121, 127, 134, 146, 158, 165, 197, 218, 260, 260, 355], "ζ = 1/2": [56, 74, 75, 94, 97, 112, 117, 121, 127, 132, 144, 163, 184, 185, 238, 257, 264, 361]}, "(0, 0, ζ)": {"ζ = 0": [0, 0, 0, 72, 90, 90, 110, 122, 122, 132, 132, 141, 182, 182, 202, 256, 256, 353], "ζ = 3/8*": [17, 17, 52, 72, 88, 88, 110, 122, 122, 131, 131, 145, 185, 185, 210, 256, 256, 354], "ζ = 3/4": [35, 35, 74, 83, 83, 94, 102, 118, 118, 130, 130, 158, 192, 192, 230, 258, 258, 359], "ζ = 9/8*": [51, 51, 76, 76, 76, 83, 114, 114, 131, 131, 132, 165, 197, 197, 248, 259, 259, 371], "ζ = 3/2": [60, 60, 72, 72, 75, 77, 112, 112, 133, 133, 148, 164, 199, 199, 254, 260, 260, 379]}}, "density_of_states": {"bin_width_cm-1": 20, "percent_of_modes": [0, 1, 7, 8, 12, 13, 17, 7, 5, 8, 3, 3, 7, 4, 0, 0, 0, 4, 2]}, "mean_frequency_cm-1": 152, "mean_frequency_by_element_cm-1": {"Er": 99, "Rh": 148, "Si": 270}, "debye_temperature_of_the_mean_frequency_K": 291, "widest_gap_cm-1": 79, "branch_groups": [{"branches": 17, "range_cm-1": [0, 271], "kinetic_energy_percent": {"Rh": 52, "Er": 35, "Si": 13}}, {"branches": 1, "range_cm-1": [350, 379], "kinetic_energy_percent": {"Si": 85, "Rh": 14}}], "zero_point_energy_meV_per_atom": 28.2, "vibrational_free_energy_meV_per_atom": {"50 K": 28, "100 K": 23, "200 K": 1, "298 K": -32, "600 K": -176, "1000 K": -427}, "vibrational_entropy_J_per_K_mol_atoms": {"50 K": 4.6, "100 K": 13.7, "200 K": 27.5, "298 K": 36.7, "600 K": 53.6, "1000 K": 66.2}, "isochoric_heat_capacity_J_per_K_mol_atoms": {"50 K": 8.9, "100 K": 17.1, "200 K": 22.2, "298 K": 23.6, "600 K": 24.6, "1000 K": 24.8}, "isochoric_specific_heat_at_298_K_J_per_g_K": 0.211, "mean_on_site_force_constant_N_per_m": {"Er": 109, "Rh": 153, "Si": 128}, "rms_displacement_along_one_axis_at_298_K_Å": {"Er": 0.086, "Rh": 0.078, "Si": 0.08}, "rms_displacement_along_one_axis_at_0_K_Å": {"Er": 0.035, "Rh": 0.036, "Si": 0.05}, "rms_displacement_by_axis_at_298_K_Å": {"Er": {"c": 0.082, "perpendicular to c": 0.088}, "Rh": {"c": 0.081, "perpendicular to c": 0.076}, "Si": {"c": 0.071, "perpendicular to c": 0.083}}}, "structure": {"cell": {"a": 5.521, "c": 11.462}, "sites": [["Er", "6c", 0, 0, 0.3701], ["Rh", "9d", 0.5, 0, 0.5], ["Si", "3a", 0, 0, 0]], "relaxed_in": "r²SCAN", "starting_structure": "a calculated one from the Materials Project"}, "ground_state": {"method": "r²SCAN", "program": "our DFT code", "energy_above_hull_meV_per_atom": 10, "magnetic_order_without_4f_moments": "none"}, "notes_on_the_results": {"notes": ["The zone's boundary is listed only where a wave doubles the cell. The softest mode there has 80% of its kinetic energy on Er and 20% on Rh, and moves the atoms mostly along c. Er moves furthest."]}, "run_times": {"this_property": ["Our DFT code, r²SCAN single point (6 atoms, 1,568 k-points): 35 s on 4 vCPUs (Intel Xeon).", "Our DFT code, r²SCAN single point, 33 runs: from 38 s (12 atoms, 784 k-points) to 7.7 min (24 atoms, 392 k-points) on 16 vCPUs, summing to 80 min.", "phonopy, phonon spectrum and thermal properties from given force constants (6 atoms): 1 s on 4 vCPUs (AMD EPYC).", "phonopy, phonon density of states from given force constants (6 atoms): 1 s on 4 vCPUs (AMD EPYC).", "phonopy, phonon dispersion from given force constants (6 atoms): 1 s on 4 vCPUs (AMD EPYC).", "Together these used 22 vCPU-hours."]}}